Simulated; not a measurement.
{"formula": "NaLaCo4P4", "space_group": "P4/mmm", "property": "relaxed structure and formation energy", "method": {"name": "r²SCAN", "program": "dft", "known_error": "On magnetic metals in our tests, it missed measured formation enthalpies by 0.08 eV per atom and volumes by 2% on average. Its competing phases and elements may have used any of our builds. Put on one zero, their energies agreed within 0.13 meV per atom in nine of ten, but about one magnetic run in fifty ended in another state."}, "notes": ["A learned potential took the relaxation's first steps, and DFT finished it. No distortion of lower symmetry was looked for, except any that an order of spins or orbitals brings, so the crystal may be unstable against one.", "The hull is built from a list of measured and predicted phases of these elements, in the same method. Most of those were relaxed by a learned potential and then loosely by DFT, which in a few left the potential's cell as it was.", "In our tests the cohesive energies of 22 transition metals missed by 0.4 eV per atom on average, and a compound carries its elements' errors in proportion.", "The states at the Fermi level are averaged over about 0.1 eV.", "A label such as P1 counts that element's sites, in the structure's order.", "Our list of phases has no other structure of this formula, so none was compared.", "r²SCAN puts the magnetic metals Cr, Fe and Co too low in energy beside many of their compounds, so one that has been made can seem unstable, most of all where that element is among its competing phases. In our tests, the formation energies of CoSb, Co₂P, Zr₂Co, HfCo₂, FeGe, FeSi and Cr₃Si lay about 0.1 to 0.2 eV per atom above measured ones, but those of Pt's alloys with Cr or Fe (CrPt₃, FePt, FePt₃ and Fe₃Pt) lay about as far below.", "r²SCAN can give a metal moments that are too large, or that the real one lacks, and can choose the wrong order."], "caution": "Some of these results are doubtful; see the notes after them.", "values": {"formation_energy_eV_per_atom": -0.762, "energy_above_hull_meV_per_atom": 8, "cohesive_energy_eV_per_atom": 4.51, "band_gap_eV": 0.0, "states_at_fermi_level_per_eV_per_atom": 0.52, "unenhanced_sommerfeld_coefficient_mJ_per_K2_per_mol_of_atoms": 1.23, "density_g_per_cm3": 5.91, "volume_Å3_per_atom": 14.65, "magnetic_order": "ferromagnetic", "kind_of_order_is_decided_in_this_method": false, "net_moment_μB_per_formula_unit": 2.39, "dimensions_of_bonding": 3, "is_polar": false, "nearest_neighbours_Å": {"Co–P": 2.19, "Na–P": 2.93, "La–P": 3.15}, "neighbours": {"Na": "8 P at 2.93 Å [2 more P at 3.46 Å]", "La": "8 P at 3.15 Å, 8 Co at 3.37 Å and 4 La at 3.78 Å [LaP₈ cube; 2 more P at 3.93 Å]", "Co": "4 P (2 at 2.19 and 2 at 2.20 Å), 4 Co at 2.67 Å, 2 Na at 3.01 Å and 2 La at 3.37 Å [CoP₄ tetrahedron, angles 105 to 119°]", "P1": "4 Co at 2.19 Å and 4 La at 3.15 Å", "P2": "4 Co at 2.20 Å, 1 P at 2.42 Å and 4 Na at 2.93 Å"}, "shortest_distances_of_other_pairs_Å": {"Na–Na": 3.78}, "lowest_mixture_of_other_formulas": [{"formula": "NaCo4P3", "space_group": "P4/mmm", "share_of_atoms": 0.8, "formation_energy_eV_per_atom": -0.507, "structure_is_by_analogy": true}, {"formula": "LaP", "space_group": "Fm-3m", "share_of_atoms": 0.2, "formation_energy_eV_per_atom": -1.823, "structure_is_from": "the Materials Project"}], "energy_above_that_mixture_meV_per_atom": 8}, "structure": {"cell": {"a": 3.775, "c": 10.278}, "sites": [["Na", "1a", 0, 0, 0], ["La", "1d", 0.5, 0.5, 0.5], ["Co", "4i", 0, 0.5, 0.228], ["P", "2g", 0, 0, 0.3368], ["P", "2h", 0.5, 0.5, 0.1178]], "relaxed_in": "r²SCAN", "before_relaxation": {"source": "a calculated one, made by putting other elements into a structure from the Materials Project or the Crystallography Open Database and relaxing it with the learned potential PET-OMat", "space_group": "P4/mmm", "cell": {"a": 3.767, "c": 10.422}, "sites": [["Na", "1a", 0, 0, 0], ["La", "1d", 0.5, 0.5, 0.5], ["Co", "4i", 0, 0.5, 0.2291], ["P", "2g", 0, 0, 0.3418], ["P", "2h", 0.5, 0.5, 0.1172]]}}, "notes_on_the_results": {"notes": ["Through its 8 P, Na shares faces with 4 Na, edges with 4 Na and 8 Co, and corners with 16 Co. Through its 8 P, La shares faces with 4 La, edges with 4 La and 8 Co, and corners with 16 Co. Through its 4 P, Co shares edges with 2 Na, 2 La and 4 Co, and corners with 4 Na, 4 La and 4 Co (Co–P–Co 118 to 119°).", "The formation energy is relative to bcc Na, double hcp La, ferromagnetic fcc Co (lower in r²SCAN than its usual form) and black P (measured enthalpies usually start from red P or else from white P, which lies higher).", "The relaxed crystal is itself among the listed phases, one built by analogy with a form of LaPrCo₄P₄.", "The magnetic order is undecided, since the lowest states are too close to rank with confidence."]}, "run_times": {"relaxation_and_ground_state": ["r²SCAN single point, 16 runs: from 5 s (10 atoms, 256 k-points, light settings) to 1.9 min (40 atoms, 64 k-points, spin-polarised, light settings) on 4 vCPUs, summing to 7.2 min.", "r²SCAN single point (20 atoms, 392 k-points, spin-polarised): 4 s on one H100 GPU.", "r²SCAN relaxation, 2 runs (spin-polarised): 25 s (10 atoms, 256 k-points, 5 steps) and 46 s (20 atoms, 128 k-points, 6 steps) on 4 vCPUs (Intel Xeon 6975P-C).", "r²SCAN relaxation (20 atoms, 392 k-points, spin-polarised, 5 steps): 40 s on 16 vCPUs (AMD EPYC).", "r²SCAN single point, 3 runs (10 atoms, 256 k-points, spin-polarised, light settings): 90 s to 2.9 min each on 4 vCPUs, summing to 6.7 min.", "r²SCAN single point with band energies (10 atoms, 784 k-points, bands at 156 k-points, spin-polarised): 46 s on 4 vCPUs (Intel Xeon Platinum 8488C).", "Together these used 74 vCPU-minutes and 4 s of an H100."]}}